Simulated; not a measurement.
{"formula": "Ba3BiSb", "space_group": "P2_1/c", "property": "band gap under pressure", "method": {"name": "r²SCAN+rVV10, from cells of slightly less and more volume with the shape and atoms relaxed, at 0 K", "program": "dft", "known_error": "In our tests of r²SCAN on nine mostly stiff crystals without moments, the gap's dE/d ln V was on average 1.0 eV from the measured one and its dE/dP 7 meV per GPa, though a soft crystal's error per GPa can be many times that."}, "notes": ["The slopes leave out spin–orbit coupling, which can change them.", "The remaining notes are on the crystal's structure and ground state.", "Without spin–orbit coupling, a narrow gap in r²SCAN+rVV10 of a compound of Sb, Te, Hg or Tl can be too wide as well as too narrow.", "With spin–orbit coupling a gap in r²SCAN+rVV10 is usually too narrow, so it needn't be nearer the real one than the gap without."], "caution": "Some of these results are doubtful; see the notes after them.", "structure": {"cell": {"a": 10.126, "b": 9.435, "c": 9.603, "beta": 100.3}, "sites": [["Ba", "4e", 0.0599, 0.011, 0.2216], ["Ba", "4e", 0.2756, 0.111, 0.5883], ["Ba", "4e", 0.3785, 0.7049, 0.4787], ["Bi", "4e", 0.4115, 0.0659, 0.2639], ["Sb", "4e", 0.065, 0.7135, 0.0196]], "relaxed_in": "r²SCAN+rVV10", "starting_structure": "a calculated one from the Alexandria database"}, "values": {"gap_slope_with_pressure_meV_per_GPa": -34.7, "gap_slope_with_log_volume_eV": 0.7, "least_direct_gap_slope_with_log_volume_eV": -0.14, "hydrostatic_bulk_modulus_GPa": 20.1}, "ground_state": {"method": "r²SCAN+rVV10", "program": "dft", "energy_above_hull_meV_per_atom": 36, "band_gap_eV": 0.65, "band_gap_with_spin_orbit_eV": 0.54, "magnetic_order": "none"}, "notes_on_the_results": {"notes": ["With 2% less and more volume (steps of 0.02 in ln V), and the shape and atoms relaxed, the pressure changes by +0.36 and −0.44 GPa, which is a bulk modulus of 20.1 GPa. Each 1% of volume changes a by 0.12%, b by 0.11% and c by 0.58%, and the angles too.", "The r²SCAN+rVV10 gap changes by −16 meV when squeezed and by +12 meV when stretched, so dE/d ln V is 0.70 eV and dE/dP is −34.7 meV per GPa.", "The least direct gap changes by −1 meV when squeezed and by −6 meV when stretched, so its dE/d ln V is −0.14 eV and its dE/dP is 6.8 meV per GPa. The two sides differ, so that slope is rough.", "A slope of under 1 eV in the volume is within the method's error, so even its sign is unsure."]}, "run_times": {"this_property": ["r²SCAN+rVV10 relaxation in a fixed cell, 9 runs (20 atoms, 54 k-points): from 35 s to 73 s (both of those: 3 steps) on 16 vCPUs, summing to 7.2 min.", "r²SCAN+rVV10 single point with band energies, 3 runs (20 atoms, bands at 67 k-points): from 38 s (30 k-points) to 47 s (24 k-points) on 16 vCPUs (AMD EPYC), summing to 2.1 min.", "Together these used 2.5 vCPU-hours."]}}